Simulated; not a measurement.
{"step": "SiHI2* → SiHI* + I*", "face": "HfSi(210)", "about": "Part of a network of reactions for the thermal atomic layer deposition of HfSi on itself. The slab was cut from the crystal at rev-vdW-DF2's lattice (a = 6.878, b = 3.778, c = 5.234 Å), and is 6.0 Å thick, with its lowest 42% of atoms held and Si outermost. In rev-vdW-DF2 it had the lowest surface energy of 39 endings of 9 low-index faces that aren't polar, each in its smallest cell, at chemical potentials midway between those of the film's equilibria with its two neighbouring solids. In rev-vdW-DF2's tests of this slab with Cl, CO and an adatom, a finer k-mesh than the energies' moved an energy of adsorption by up to 0.004 eV (0.2%), a wider cell (where the site was the same) by 0.009 eV (0.5%), and more held layers by 0.07 eV (4.1%), where the percentages are of those energies' mean size.", "method": "Plane-wave PAW DFT in our DFT code. rev-vdW-DF2 made the structures and vibrations, from starts that learned potentials proposed, and r²SCAN+rVV10, optB88-vdW and RPBE are single points on those structures. optB88-vdW is close kin to rev-vdW-DF2, so their agreement shows little, and RPBE has no dispersion, so it binds large fragments too weakly. A star marks what is adsorbed. Each fragment is alone in its cell on a clean face, where a film that grows is crowded and rough. Energies are electronic, with no zero-point energy unless they say so. The slab is Hf24Si24, with its lowest 20 atoms held, in a cell of 1.07 nm² by 22.5 Å, with a dipole correction. Its k-mesh is 2×2 shifted for structures and 3×3 for energies, which are extrapolated from a Gaussian smearing of 0.2 eV. Each energy had a search for lower electronic states. rev-vdW-DF2's also tested for a magnet, and the other methods have spin only where it found one. Wavenumbers are with the slab held still, so by the reduced mass the stretch of a bond to one of its atoms is too low, by up to about half where that atom is much the lighter. Reactants and products are each at their lowest found, and apart, from runs that aren't among those timed here. Atoms count as bonded within 1.22 times the sum of their covalent radii plus 0.1 Å, and hollows of different stacking aren't told apart.", "search": "The learned potential PET-MAD began 18 scans and 40 guesses with the bonds half made, and refined the lowest, which it also tried at 24 other places. Another learned potential climbed from 32 copies of the lowest tops. DFT tried 5 of the lowest paths, and a lower one may exist. Moves between sites and conformers are taken to be faster than the step. One calculator jumped between all these structures, which is the likely cause of any warning on its trajectory's energy.", "known_errors": ["Against 15 barriers of small molecules on Ru, Rh, Ir and NiAl, derived from measurements (three are those of functionals that match molecular beams, one of them RPBE), the mean absolute error was 0.41 eV (46% of the mean size) in rev-vdW-DF2, 0.50 (55%) in r²SCAN+rVV10, 0.35 (39%) in optB88-vdW and 0.16 (18%) in RPBE. On average rev-vdW-DF2 put the 7 from the gas 0.56 eV (77%) too low, the 5 splittings on the surface 0.29 eV (31%) too low and the 3 recombinations 0.28 eV (22%) too high. In rev-vdW-DF2, 29 differences between them of over 0.2 eV (0.87 on average) were 58% off, and 86% had the right sign. So rev-vdW-DF2 missed our pass mark (0.2 eV and 25%, with differences under 50% off and 85% right in sign). RPBE met it. Trends between faces are barely tested. No measured case had a halogen, a precursor or a large ligand, or was on Mo or a silicide.", "A random 162 steps were searched again on PET-MAD alone, about three times as hard and from another seed. In rev-vdW-DF2 its top was over 0.1 eV lower (about 14% of a typical barrier) in 24, and that much higher in 11. Only 10 of the lower ones were converged saddles that lead to the products, and those were at most 0.5 eV lower.", "As a test of the program alone, VASP made r²SCAN+rVV10 single points on the same structures for 1099 steps of smaller fragments without spin. Its barriers differed from our DFT code's by a mean 0.004 eV (0.6% of their mean size), and by at most 0.03."], "outcome": "The top is a saddle that was converged on DFT's forces, with a negative curvature along its mode. DFT relaxations from its two sides gave the structures before and after it. Those could stop at 0.05 eV/Å, so either may be a shelf and no true minimum.", "top_above_the_reactants_eV": {"rev-vdW-DF2": 0.11, "r²SCAN+rVV10": 0.09, "optB88-vdW": 0.12, "RPBE": 0.16, "range": "0.07 eV, 58% of their mean size (0.03 eV without RPBE)"}, "reaction_energy_eV": {"rev-vdW-DF2": -0.24, "r²SCAN+rVV10": -0.3, "optB88-vdW": -0.2, "RPBE": -0.27, "range": "0.10 eV, 40% of their mean size (0.10 eV without RPBE)", "signs": "agree"}, "rates": {"about": "By transition-state theory, at kT/h over the highest in free energy of the top and the two sides, with no tunnelling, diffusion or count of equivalent paths. Where two fragments meet, a constant is per site, and is to be multiplied by both coverages. The adsorbate's atoms vibrate harmonically on a rigid slab, with imaginary modes and those under 50 cm⁻¹ raised to that, which understates the entropy of what is loosely bound.", "°C": [200, 300, 400], "forward": {"rev-vdW-DF2_zero_point_change_to_the_top_eV": 0.0, "rev-vdW-DF2_prefactor_over_the_top_at_300_°C_per_s": "1.8e+12", "log10_rate_constant_per_s": {"rev-vdW-DF2": [11.0, 11.3, 11.4], "r²SCAN+rVV10": [11.2, 11.4, 11.5], "optB88-vdW": [11.0, 11.2, 11.4], "RPBE": [10.5, 10.8, 11.0], "range": [0.7, 0.6, 0.5], "range_without_RPBE": [0.2, 0.2, 0.1]}}, "backward": {"rev-vdW-DF2_zero_point_change_to_the_top_eV": -0.01, "rev-vdW-DF2_prefactor_over_the_top_at_300_°C_per_s": "2.2e+12", "log10_rate_constant_per_s": {"rev-vdW-DF2": [8.7, 9.4, 9.8], "r²SCAN+rVV10": [8.2, 9.0, 9.5], "optB88-vdW": [9.1, 9.7, 10.1], "RPBE": [7.9, 8.7, 9.2], "range": [1.2, 1.0, 0.9], "range_without_RPBE": [0.9, 0.7, 0.6]}}}, "in_rev-vdW-DF2": {"apart": {"SiHI2*": "I to 1 Hf (×2); Si to 1 Hf and 1 Si; H to 1 Hf", "I*": "I to 1 Hf", "SiHI*": "Si to 2 Hf and 1 Si; H to 1 Hf; I to 1 Hf"}, "along_the_path": {"before": {"eV_against_the_top_on_the_structures_mesh": -0.1, "parting_I1–Si2_Å": 3.1, "bonded": "I to 1 Hf (×2); Si to 1 Hf and 1 Si; H to 1 Hf"}, "top": {"eV_against_the_top_on_the_structures_mesh": 0.0, "parting_I1–Si2_Å": 4.08, "bonded": "I to 1 Hf (×2); Si to 1 Hf and 1 Si; H to 1 Hf"}, "after": {"eV_against_the_top_on_the_structures_mesh": -0.01, "parting_I1–Si2_Å": 4.34, "bonded": "I to 2 Hf; Si to 2 Hf and 1 Si; H to 1 Hf; I to 1 Hf"}}, "at_the_top": {"bonds_to_the_slab_Å": {"I1–Hf(s)": [2.84], "Si2–Si(s)": [2.36], "Si2–Hf(s)": [3.0], "H3–Hf(s)": [2.03], "I4–Hf(s)": [2.86]}, "own_bonds_Å": {"Si2–H3": 1.6, "Si2–I4": 2.84}, "bader_charge_e": -0.95, "bader_charges_e": {"I1": -0.5, "Si2": 0.65, "H3": -0.67, "I4": -0.43}, "work_function_eV": {"clean": 4.4, "with_it": 4.82}, "d_band_centre_of_the_bonded_atoms_when_clean_eV": 1.4, "largest_move_of_a_slab_atom_Å": 0.18, "wavenumbers_cm-1": "19i 29 39 47 104 115 142 164 263 452 1084 1587", "structure_Å": "I1 0.00 0.00 2.22; Si2 2.10 3.48 1.84; H3 1.38 4.76 1.19; I4 4.36 5.04 2.59; Hf(s) 0.57 1.22 -0.28; Hf(s) 1.26 4.56 -0.82; Si(s) 2.95 2.45 -0.10; Hf(s) 4.56 4.79 -0.25"}}, "run_times": ["a search for a fragment's poses with the learned potential PET-MAD (52 atoms): 266 s on 16 vCPUs (AMD EPYC).", "a search for a step's saddles with the learned potential PET-MAD (52 atoms): 628 s on 16 vCPUs (AMD EPYC).", "rev-vdW-DF2 search for a saddle and its ends in our DFT code, with the learned potential PET-MAD choosing the steps, 2 runs (52 atoms): 216 to 1,016 s each on 16 vCPUs (AMD EPYC, Intel Xeon).", "rev-vdW-DF2 relaxation of a slab in our DFT code (48 atoms): 69 s on 16 vCPUs (Intel Xeon).", "rev-vdW-DF2 single point on a slab in our DFT code, with a search for lower electronic states, 3 runs (48 to 52 atoms): 25 to 356 s each on 16 vCPUs (Intel Xeon).", "r²SCAN+rVV10 single point on a slab in our DFT code, with a search for lower electronic states, 2 runs (48 to 52 atoms): 90 to 325 s each on 16 vCPUs (AMD EPYC, Intel Xeon).", "optB88-vdW single point on a slab in our DFT code, with a search for lower electronic states, 2 runs (48 to 52 atoms): 50 to 62 s each on 16 vCPUs (AMD EPYC, Intel Xeon).", "RPBE single point on a slab in our DFT code, with a search for lower electronic states, 2 runs (48 to 52 atoms): 24 to 26 s each on 16 vCPUs (AMD EPYC).", "searches for saddles and their ends with a learned potential, and not DFT (52 atoms): 18 s on one shared H100.", "rev-vdW-DF2 force constants of an adsorbate by finite differences in our DFT code (52 atoms): 604 s on 16 vCPUs (Intel Xeon)."]}